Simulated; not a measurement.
{"formula": "Ba3W2O9", "space_group": "R-3c", "property": "core-level shift in X-ray photoemission", "of": {"line": "W 4f", "reference": "tungsten, in space group 229"}, "method": {"name": "r²SCAN without spin–orbit coupling, with a core electron taken out of one atom in a supercell of 56 atoms, and the valence electrons relaxed (ΔSCF). Our own script subtracts the reference crystal's result", "program": "VASP 6.6.1, with our DFT code and pydefect 0.10.1 for a charged supercell's images", "known_error": "In our tests on 16 lines of oxides with a gap, 11 shifts were 0.4 to 1.5 eV above the measured ones, by 1.1 on average, and the others, which were Ti's and those of the narrow-gap Bi₂O₂Se, were up to 0.8 below them."}, "notes": ["The hole leaves the supercell charged. The screening part includes a correction of +0.56 eV for its periodic images, with the electrons' permittivity of 3.8 to 3.9 that our DFT code gives in r²SCAN.", "Counted from the valence band's top, as the known error's measurements of such crystals are too, a shift tells as much of that top as of the atom's charge. Counted from the Fermi level, as most spectra are, the line would lie higher by up to that top's real distance from the conduction band. The top is r²SCAN's, whose error differs between kinds of state, so a small shift between two crystals with unlike tops may be the functional's.", "A positive shift is a higher binding energy than the reference's. The initial-state part is from the level's depth in the ground state, and the screening part is positive where the hole is screened less well than in the reference. Satellites, vibrations and surfaces are left out.", "The level's depth is from the crystal's own cell, and the screening part from two runs of the supercell with the same settings, with the hole and without. There the hole's atom is a species of its own, and the others may have softer PAW files.", "The reference was calculated at its measured structure.", "The remaining notes are on the crystal's structure and ground state.", "In a wide-gap oxide of Ti, V, Nb, Ta, Mo or W, the gap in r²SCAN is typically 0 to 15% below the measured edge of absorption, by our tests."], "structure": {"cell": {"a": 10.159, "c": 13.996}, "sites": [["Ba", "18e", 0.3291, 0, 0.25], ["W", "12c", 0, 0, 0.145], ["O", "18e", 0.8549, 0, 0.25], ["O", "36f", -0.0014, 0.1604, 0.0896]], "relaxed_in": "r²SCAN", "starting_structure": "a measured one from the Crystallography Open Database"}, "values": {"binding_energy_from_the_valence_band_top_eV": 32.87, "binding_energy_shift_eV": 1.47, "initial_state_part_eV": -0.23, "screening_part_eV": 1.7, "counted_from": "the valence band's top", "reference_counted_from": "the Fermi level"}, "ground_state": {"method": "r²SCAN", "program": "our DFT code", "energy_above_hull_meV_per_atom": 0, "magnetic_order": "none"}, "run_times": {"this_property": ["Our DFT code, r²SCAN DFPT permittivity and Born charges with their ground state (28 atoms, 3×3×3 k-mesh, 4×4×4 k-mesh for the field's response in a reduced basis): 2.9 min on 16 vCPUs (Intel Xeon).", "pydefect, image-charge correction: 3 s on 4 vCPUs (AMD EPYC).", "Its runs, timed or not, include those on its reference."]}}